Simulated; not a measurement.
{"formula": "Nd2Fe12P7", "space_group": "P-6", "property": "Bader charges", "method": {"name": "r²SCAN, with Bader's analysis of the density", "program": "our DFT code", "known_error": "In our tests on ten compounds of lanthanides with 4f in the core, our DFT code's charge on the lanthanide was 0.03 to 0.08 e higher than VASP's, and no other element's differed by more."}, "notes": ["Sites are numbered by element in the order of the structure's list, and are given only where an element's atoms differ by 0.05 e or more.", "A range is over the atoms of one site, which the magnetic order or its distortion makes unlike.", "A Bader charge is not an oxidation state: in a salt it's usually smaller, and in an alloy it also counts how the atoms share the space.", "Our own script averages the atoms' charges, and gives any maximum of the density on a bond between two like atoms of a non-metal or metalloid to those atoms.", "Electrons between the atoms, as in an electride, count as an atom's unless the density has a maximum there.", "The remaining notes are on the crystal's structure and ground state.", "Nd is calculated as trivalent, with its 4f electrons held in the core, so their moment and levels are left out. Its PAW file is pslibrary's, regenerated with an added f projector that was set by agreement with VASP.", "r²SCAN puts the magnetic metals Cr, Fe and Co too low in energy beside many of their compounds, so one that has been made can seem unstable, most of all where that element is among its competing phases.", "r²SCAN can give a metal moments that are too large, or that the real one lacks, and can choose the wrong order."], "caution": "The crystal's structure or ground state is in some doubt; see the notes after the results.", "structure": {"cell": {"a": 9.393, "c": 3.624}, "sites": [["Nd", "1a", 0, 0, 0], ["Nd", "1d", "1/3", "2/3", 0.5], ["Fe", "3j", 0.0919, 0.3791, 0], ["Fe", "3j", 0.3982, 0.2207, 0], ["Fe", "3k", 0.0618, 0.7703, 0.5], ["Fe", "3k", 0.548, 0.1163, 0.5], ["P", "1e", "2/3", "1/3", 0], ["P", "3j", 0.071, 0.621, 0], ["P", "3k", 0.2671, 0.059, 0.5]], "relaxed_in": "r²SCAN", "starting_structure": "a measured one from the Crystallography Open Database"}, "values": {"mean_charges_e": {"Nd": 1.47, "Fe": 0.4, "P": -1.1}, "charges_of_unlike_sites_e": {"Fe1": 0.36, "Fe2": {"from": 0.22, "to": 0.27}, "Fe3": 0.31, "Fe4": 0.66, "P1": -0.89, "P2": -1.13, "P3": -1.14}, "mean_basin_volumes_Å3": {"Nd": 17.0, "Fe": 10.9, "P": 16.0}}, "ground_state": {"method": "r²SCAN", "program": "our DFT code", "energy_above_hull_meV_per_atom": 69, "magnetic_order_without_4f_moments": "antiferromagnetic", "kind_of_order_is_decided_in_this_method": false}, "notes_on_the_results": {"notes": ["The remaining notes are on the crystal's structure and ground state.", "An atom of Fe has a shortest bond of 2.46 Å, against 2.31 in the starting structure. So it may have ended in a higher spin state than the real crystal's, and then the structure, moments and gap aren't the real one's.", "The magnetic order is undecided, since the lowest states are too close to rank with confidence.", "A non-collinear magnetic order, of which none was calculated, is likely to be lower.", "In its magnetic order, a distortion strains the crystal by up to 0.4% and shifts atoms by up to 0.09 Å, which is averaged out in the structure that is given."]}, "run_times": {"this_property": ["Our DFT code, r²SCAN single point with Bader charges (42 atoms, 252 k-points, spin-polarised): 15 min on 16 vCPUs (AMD EPYC)."]}}